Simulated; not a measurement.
{"formula": "FeCuP6", "space_group": "C2/m", "property": "Bader charges", "method": {"name": "r²SCAN, with Bader's analysis of the density", "program": "our DFT code", "known_error": "In our tests on over 100 crystals, our DFT code's and VASP's mean charges of an element differed by 0.01 e in the median, and by about 0.3 e at most, in perchlorates, where our DFT code's match a calculation with all the electrons."}, "notes": ["Sites are numbered by element in the order of the structure's list, and are given only where an element's atoms differ by 0.05 e or more.", "A Bader charge is not an oxidation state: in a salt it's usually smaller, and in an alloy it also counts how the atoms share the space.", "Our own script averages the atoms' charges, and gives any maximum of the density on a bond between two like atoms of a non-metal or metalloid to those atoms.", "Electrons between the atoms, as in an electride, count as an atom's unless the density has a maximum there.", "The remaining notes are on the crystal's structure and ground state.", "r²SCAN puts the magnetic metals Cr, Fe and Co too low in energy beside many of their compounds, so one that has been made can seem unstable, most of all where that element is among its competing phases."], "values": {"mean_charges_e": {"Fe": 0.34, "Cu": 0.31, "P": -0.11}, "charges_of_unlike_sites_e": {"P1": -0.13, "P2": -0.07, "P3": -0.12, "P4": -0.11}, "mean_basin_volumes_Å3": {"Fe": 10.2, "Cu": 11.5, "P": 16.4}}, "structure": {"cell": {"a": 11.059, "b": 7.8, "c": 7.848, "beta": 134.52}, "sites": [["Fe", "4e", 0.25, 0.25, 0], ["Cu", "4f", 0.25, 0.25, 0.5], ["P", "4i", 0.1385, 0, 0.2792], ["P", "4i", 0.154, 0, 0.0095], ["P", "8j", 0.0133, 0.3588, 0.8683], ["P", "8j", 0.1406, 0.1459, 0.6537]], "relaxed_in": "r²SCAN", "starting_structure": "a calculated one from the Alexandria database"}, "ground_state": {"method": "r²SCAN", "program": "our DFT code", "energy_above_hull_meV_per_atom": 103, "magnetic_order": "none"}, "run_times": {"this_property": ["Our DFT code, r²SCAN single point with Bader charges (16 atoms, 420 k-points): 22 s on 16 vCPUs (AMD EPYC)."]}}